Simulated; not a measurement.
{"material": "Cd(0001) on Ta-ended TaN(10−12) (tungsten carbide structure)", "family": "metal films on conducting carbides and nitrides", "design": {"metal": "Cd(0001)", "substrate": "theta-TaN(10-12):Ta"}, "interface": "Cd(0001) on Ta-ended TaN(10−12) (tungsten carbide structure)", "metal_structure": "hcp", "model": "A clean film on a clean face, at 0 K. It is strained to a common cell with at least six of its atoms to a layer, and never to a smaller one or a multiple of that, even where the two lattices match, so it usually meets the face at many different sites. The work of adhesion is the work to part them, or twice the metal's surface energy if that is less. The contact angle follows from it by the Young–Dupré equation.", "method": "r²SCAN+rVV10 with PAW at 450 eV, in the DFT code. The learned potential PET-MAD searched for the face's reconstruction and the film's placing, and DFT relaxed the lowest that it found, with the ceramic's lower half held and the film's outer layers rigid. There is no dipole correction. Each material's crystal and surface energy, and an insulator's band edges, were calculated once beforehand, and aren't among this design's timed runs.", "check_against_measurements": {"summary": "The work of adhesion was compared with published wetting, mostly read at second hand (Samsonov 1980, Xiao 1996, Nicholas 1998, Frage 2002, and others). Nearly all is of liquid drops, whose works were divided by 0.78, the median ratio of the liquids' measured tensions to the calculated surface energies. Only six pairs on these crystals were scored, too few for a verdict. Changes between Ag, Cu, Co and Ni on TiN were 0.89 J/m² off, against 1.68 for predicting none. The one change of substrate was 2.7 J/m² off, against a single doubtful angle for Co on ZrN, so the least change is supported only for a change of metal. On TiN and TiC, Ag, Cu, Co and Sn came out 0.5 to 1.2 J/m² too high. Pairs that reacted in the laboratory or were disputed were left out, though some are allowed here, such as Co on TiC. The angle was not scored, and the height is unchecked. Those six are all on the rock salt structure. Two that were found later, Cu on Mo₂C and Ag on Ti₂SnC, were missed by 0.1 and 0.2 J/m². The second was calculated to wet fully, so its value is just twice silver's surface energy. The other structures are unchecked, as are films of Sb, Bi and compounds.", "properties": {"work of adhesion": {"bar": "missed, with an error in a change of 1.30 J/m² where at most 0.45 was allowed, on 4 independent changes where 8 were needed", "least_change_taken_as_resolved": "1.5 J/m²"}}}, "warnings": ["This face's ending names its highest atoms, or an ionic crystal's highest cation, which needn't make up its whole outer plane."], "caution": "Some of these results are doubtful; see the notes after them.", "work_of_adhesion_J_per_m2": 0.92, "work_to_part_J_per_m2": 2.57, "work_to_part_before_sides_relax_J_per_m2": 3.59, "work_to_part_by_PET_MAD_J_per_m2": 2.5, "given_back_as_sides_relax_J_per_m2": {"film": 0.55, "ceramic": 0.46}, "contact_angle_degrees": 0, "metal_surface_energy_J_per_m2": 0.46, "ceramic_surface_energy_mean_of_both_faces_J_per_m2": 3.75, "first_layer_above_highest_ceramic_atom_angstrom": 1.77, "first_layer_to_nearest_ceramic_atom": {"Cd–N": {"least_angstrom": 3.07, "mean_angstrom": 3.63, "film_atoms": 12, "film_atoms_near_the_least": 4, "near_means_within_angstrom": 0.35}, "Cd–Ta": {"least_angstrom": 2.87, "mean_angstrom": 3.0, "film_atoms": 12, "film_atoms_near_the_least": 11, "near_means_within_angstrom": 0.35}}, "in_the_top_angstrom_of_a_cell_of_the_bare_face": "1 Ta and 1 N", "area_angstrom2": 85.5, "film_principal_strains": [-0.0173, -0.0504], "angle_as_laid_between_film_shortest_in_plane_bond_and_face_shortest_repeat_degrees": 30.9, "k_mesh": [4, 2, 1], "crystals": ["TaN is indexed in P-6m2, with a = 2.930 Å, c = 2.880 Å, as DFT relaxed it. It started from the Crystallography Open Database's entry 1538016, which PET-MAD relaxed first."], "structure_relaxed_by_PET_MAD": {"cell_angstrom": [[-5.214, 2.618, 0.0], [-6.573, -13.091, 0.0], [0.0, 0.0, 30.44]], "elements": ["N", "N", "N", "N", "N", "Ta", "Ta", "Ta", "Ta", "Ta", "N", "N", "N", "N", "N", "Ta", "Ta", "Ta", "Ta", "Ta", "N", "N", "N", "N", "N", "Ta", "Ta", "Ta", "Ta", "Ta", "N", "N", "N", "N", "N", "Ta", "Ta", "Ta", "Ta", "Ta", "N", "N", "N", "N", "N", "Ta", "Ta", "Ta", "Ta", "Ta", "N", "N", "N", "N", "N", "Ta", "Ta", "Ta", "Ta", "Ta", "N", "N", "N", "N", "N", "Ta", "Ta", "Ta", "Ta", "Ta", "Cd", "Cd", "Cd", "Cd", "Cd", "Cd", "Cd", "Cd", "Cd", "Cd", "Cd", "Cd", "Cd", "Cd", "Cd", "Cd", "Cd", "Cd", "Cd", "Cd", "Cd", "Cd", "Cd", "Cd", "Cd", "Cd", "Cd", "Cd", "Cd", "Cd", "Cd", "Cd", "Cd", "Cd", "Cd", "Cd", "Cd", "Cd", "Cd", "Cd", "Cd", "Cd", "Cd", "Cd", "Cd", "Cd", "Cd", "Cd"], "positions_angstrom": [[-5.092, -8.918, 5.5], [-3.777, -6.3, 5.5], [-2.462, -3.681, 5.5], [-1.148, -1.063, 5.5], [-6.406, -11.536, 5.5], [-6.61, -9.795, 6.269], [-5.296, -7.176, 6.269], [-3.981, -4.558, 6.269], [-2.666, -1.94, 6.269], [-1.351, 0.678, 6.269], [-7.166, -6.237, 6.782], [-5.852, -3.619, 6.782], [-4.537, -1.0, 6.782], [-3.222, 1.618, 6.782], [-8.481, -8.855, 6.782], [-9.085, -6.913, 7.394], [-7.77, -4.294, 7.394], [-6.456, -1.676, 7.394], [-5.141, 0.942, 7.394], [-10.4, -9.531, 7.394], [-5.872, -8.526, 8.01], [-4.557, -5.908, 8.01], [-3.243, -3.289, 8.01], [-1.928, -0.671, 8.01], [-7.187, -11.144, 8.01], [-7.811, -9.192, 8.775], [-6.497, -6.573, 8.775], [-5.182, -3.955, 8.775], [-3.867, -1.337, 8.775], [-2.552, 1.282, 8.775], [-8.435, -5.6, 9.154], [-7.12, -2.982, 9.154], [-5.805, -0.364, 9.154], [-4.491, 2.255, 9.154], [-9.749, -8.218, 9.154], [-5.171, -8.884, 9.996], [-3.846, -6.264, 10.012], [-2.527, -3.646, 10.015], [-1.218, -1.027, 10.024], [-6.478, -11.493, 9.997], [-7.12, -7.893, 10.447], [-5.786, -5.297, 10.468], [-4.466, -2.677, 10.468], [-3.15, -0.056, 10.492], [-8.439, -10.521, 10.446], [-9.112, -8.536, 11.272], [-7.745, -5.95, 11.276], [-6.425, -3.34, 11.262], [-5.106, -0.711, 11.284], [-3.796, 1.909, 11.288], [-4.463, -7.594, 11.707], [-3.156, -4.984, 11.712], [-1.84, -2.352, 11.725], [-7.092, -12.826, 11.716], [-5.844, -10.175, 11.545], [-6.423, -8.263, 12.504], [-5.122, -5.653, 12.566], [-3.808, -3.035, 12.555], [-2.48, -0.386, 12.601], [-7.721, -10.843, 12.499], [-8.319, -7.264, 12.835], [-7.048, -4.671, 12.822], [-5.726, -2.047, 12.81], [-4.403, 0.591, 12.863], [-9.654, -9.912, 12.831], [-8.857, -8.646, 14.256], [-8.925, -5.396, 13.811], [-7.539, -2.757, 13.744], [-6.247, -0.1, 13.784], [-11.523, -10.531, 13.814], [-4.134, 0.352, 16.772], [-6.548, 1.691, 16.278], [-6.659, -1.426, 16.378], [-7.597, -4.176, 16.32], [-8.939, 0.73, 15.173], [-9.894, -1.993, 15.302], [-9.173, -6.576, 16.547], [-7.862, -9.184, 16.999], [-11.528, -4.39, 15.239], [-11.381, -7.38, 14.852], [-10.768, -9.626, 16.588], [-13.881, -8.968, 15.161], [-5.388, 1.78, 19.201], [-7.97, 3.08, 19.402], [-7.87, 0.293, 18.676], [-7.93, -2.521, 19.219], [-5.293, -1.172, 19.418], [-10.304, -1.092, 18.026], [-10.171, -4.091, 17.958], [-9.696, -6.73, 19.437], [-7.2, -5.24, 19.33], [-12.26, -5.446, 19.531], [-12.113, -8.4, 19.051], [-9.53, -9.71, 19.408], [-4.459, 0.511, 22.155], [-7.066, 1.82, 22.155], [-6.858, -1.016, 22.155], [-6.65, -3.853, 22.155], [-9.466, 0.293, 22.155], [-9.258, -2.544, 22.155], [-9.05, -5.38, 22.155], [-8.842, -8.217, 22.155], [-11.657, -4.071, 22.155], [-11.449, -6.908, 22.155], [-11.241, -9.744, 22.155], [-13.848, -8.435, 22.155], [-5.398, 1.893, 24.94], [-8.005, 3.202, 24.94], [-7.797, 0.365, 24.94], [-7.589, -2.471, 24.94], [-5.19, -0.944, 24.94], [-10.196, -1.162, 24.94], [-9.988, -3.998, 24.94], [-9.78, -6.835, 24.94], [-7.381, -5.308, 24.94], [-12.387, -5.526, 24.94], [-12.179, -8.362, 24.94], [-9.572, -9.672, 24.94]]}, "structure_relaxed_by_DFT": {"cell_angstrom": [[-5.214, 2.618, 0.0], [-6.573, -13.091, 0.0], [0.0, 0.0, 30.44]], "elements": ["N", "N", "N", "N", "N", "Ta", "Ta", "Ta", "Ta", "Ta", "N", "N", "N", "N", "N", "Ta", "Ta", "Ta", "Ta", "Ta", "N", "N", "N", "N", "N", "Ta", "Ta", "Ta", "Ta", "Ta", "N", "N", "N", "N", "N", "Ta", "Ta", "Ta", "Ta", "Ta", "N", "N", "N", "N", "N", "Ta", "Ta", "Ta", "Ta", "Ta", "N", "N", "N", "N", "N", "Ta", "Ta", "Ta", "Ta", "Ta", "N", "N", "N", "N", "N", "Ta", "Ta", "Ta", "Ta", "Ta", "Cd", "Cd", "Cd", "Cd", "Cd", "Cd", "Cd", "Cd", "Cd", "Cd", "Cd", "Cd", "Cd", "Cd", "Cd", "Cd", "Cd", "Cd", "Cd", "Cd", "Cd", "Cd", "Cd", "Cd", "Cd", "Cd", "Cd", "Cd", "Cd", "Cd", "Cd", "Cd", "Cd", "Cd", "Cd", "Cd", "Cd", "Cd", "Cd", "Cd", "Cd", "Cd", "Cd", "Cd", "Cd", "Cd", "Cd", "Cd"], "positions_angstrom": [[-5.092, -8.918, 5.5], [-3.777, -6.3, 5.5], [-2.462, -3.681, 5.5], [-1.148, -1.063, 5.5], [-6.406, -11.536, 5.5], [-6.61, -9.795, 6.269], [-5.296, -7.176, 6.269], [-3.981, -4.558, 6.269], [-2.666, -1.94, 6.269], [-1.351, 0.678, 6.269], [-7.166, -6.237, 6.782], [-5.852, -3.619, 6.782], [-4.537, -1.0, 6.782], [-3.222, 1.618, 6.782], [-8.481, -8.855, 6.782], [-9.085, -6.913, 7.394], [-7.77, -4.294, 7.394], [-6.456, -1.676, 7.394], [-5.141, 0.942, 7.394], [-10.4, -9.531, 7.394], [-5.872, -8.526, 8.01], [-4.557, -5.908, 8.01], [-3.243, -3.289, 8.01], [-1.928, -0.671, 8.01], [-7.187, -11.144, 8.01], [-7.811, -9.192, 8.775], [-6.497, -6.573, 8.775], [-5.182, -3.955, 8.775], [-3.867, -1.337, 8.775], [-2.552, 1.282, 8.775], [-8.435, -5.6, 9.154], [-7.12, -2.982, 9.154], [-5.805, -0.364, 9.154], [-4.491, 2.255, 9.154], [-9.749, -8.218, 9.154], [-5.165, -8.878, 9.986], [-3.843, -6.264, 10.005], [-2.527, -3.645, 10.009], [-1.218, -1.03, 10.017], [-6.481, -11.499, 9.986], [-7.111, -7.897, 10.44], [-5.786, -5.296, 10.453], [-4.466, -2.67, 10.456], [-3.152, -0.053, 10.476], [-8.433, -10.523, 10.437], [-9.104, -8.536, 11.26], [-7.734, -5.944, 11.258], [-6.423, -3.332, 11.237], [-5.108, -0.708, 11.257], [-3.792, 1.904, 11.27], [-4.452, -7.587, 11.704], [-3.147, -4.982, 11.715], [-1.842, -2.353, 11.731], [-7.094, -12.836, 11.715], [-5.85, -10.171, 11.548], [-6.414, -8.262, 12.495], [-5.121, -5.635, 12.557], [-3.803, -3.026, 12.556], [-2.502, -0.388, 12.595], [-7.709, -10.851, 12.492], [-8.323, -7.242, 12.821], [-7.048, -4.66, 12.818], [-5.72, -2.044, 12.809], [-4.418, 0.604, 12.855], [-9.678, -9.916, 12.815], [-8.816, -8.677, 14.167], [-8.921, -5.327, 13.778], [-7.534, -2.744, 13.708], [-6.239, -0.12, 13.774], [-11.581, -10.54, 13.768], [-4.176, 0.356, 16.585], [-6.586, 1.708, 16.227], [-6.638, -1.478, 16.339], [-7.492, -4.252, 16.255], [-8.923, 0.549, 15.264], [-9.824, -2.147, 15.369], [-9.137, -6.579, 16.487], [-7.845, -9.213, 16.944], [-11.502, -4.45, 15.279], [-11.323, -7.379, 14.796], [-10.775, -9.633, 16.514], [-13.811, -8.909, 15.194], [-5.389, 1.754, 19.146], [-7.977, 3.066, 19.243], [-7.866, 0.284, 18.543], [-7.87, -2.512, 19.199], [-5.271, -1.172, 19.297], [-10.298, -1.153, 18.033], [-10.06, -4.122, 18.044], [-9.703, -6.809, 19.375], [-7.248, -5.279, 19.228], [-12.242, -5.478, 19.443], [-12.116, -8.426, 19.063], [-9.522, -9.738, 19.345], [-4.438, 0.486, 21.995], [-7.045, 1.795, 21.995], [-6.837, -1.042, 21.995], [-6.629, -3.878, 21.995], [-9.445, 0.268, 21.995], [-9.237, -2.569, 21.995], [-9.028, -5.405, 21.995], [-8.82, -8.242, 21.995], [-11.636, -4.096, 21.995], [-11.428, -6.933, 21.995], [-11.22, -9.769, 21.995], [-13.827, -8.46, 21.995], [-5.377, 1.868, 24.78], [-7.984, 3.177, 24.78], [-7.776, 0.34, 24.78], [-7.568, -2.496, 24.78], [-5.169, -0.969, 24.78], [-10.175, -1.187, 24.78], [-9.967, -4.024, 24.78], [-9.759, -6.86, 24.78], [-7.36, -5.333, 24.78], [-12.366, -5.551, 24.78], [-12.158, -8.387, 24.78], [-9.551, -9.696, 24.78]]}, "work_of_adhesion_is_capped": "The calculated work to part is larger than the metal's own work of cohesion, so the work of adhesion is the latter. The work to part is the interface's, and a margin of under about 0.1 J/m² doesn't settle which would break first.", "notes_on_the_results": {"known_limit": "The work to part is the strained film's, while the metal's surface energy is the unstrained one. The contact angle, the cap on the work of adhesion and any interface energy therefore mix the two, and may be biased where the strain changes the film's area by over 5%, as it does in this cell. The size of that bias wasn't calculated. ", "warnings": ["The first layer's atoms have moved sideways against one another by 0.7 Å in rms, so that layer has turned or rearranged under the rest of the film, and the results are for that structure. In PET-MAD this placing takes 2.50 J/m² to part, against a median of 2.49 for all 16.", "The first layer has been pulled out of shape. For 2 of its 12 Cd, the nearest atom of the film's other layers is 4.25 to 4.46 Å away, against 3.23 Å as it was laid. Parting the film just behind that layer wasn't calculated.", "The ceramic's top, from which the height is taken, is at its highest Ta, and 0.51 Å above the bare face's. Of the atoms in its outer 1 Å, 4 of 5 Ta have risen by 0.11 to 0.51 Å. The rest have kept their heights within 0.1 Å.", "In every placing that PET-MAD tried, some atom left its layer, so this interface is not abrupt."]}, "run_times": ["search of a film's placings with PET-MAD (118 atoms): 160 s on 16 vCPUs (AMD EPYC).", "r²SCAN+rVV10 relaxation of a slab, 6 runs (48 to 118 atoms): 82 to 1,222 s each on 16 vCPUs (AMD EPYC, Intel Xeon)."]}